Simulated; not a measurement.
{"formula": "Y2C", "space_group": "P-3m1", "property": "magnetic moments under pressure", "method": {"name": "r²SCAN+rVV10, from cells of slightly less and more volume with the shape and atoms relaxed, at 0 K", "program": "dft", "known_error": "In our tests of r²SCAN on three strongly magnetic metals, the net moment's fall with pressure was within 12% of the measured one in two of them, but three times too small in YFe₂, and in 29 crystals whose d ln m/d ln V was 1 or more, another meta-GGA found no magnetic order in half, and typically differed by a factor of two in the rest."}, "notes": ["Its molecules, chains or layers are only weakly bound to one another, so the modulus, and any slope per GPa, is rough."], "caution": "The crystal's structure or ground state is in some doubt; see the notes after the results.", "values": {"log_moment_slope_with_log_volume": 0.96, "hydrostatic_bulk_modulus_GPa": 62.1}, "structure": {"cell": {"a": 3.615, "c": 6.159}, "sites": [["Y", "2d", "1/3", "2/3", 0.2186], ["C", "1a", 0, 0, 0]], "relaxed_in": "r²SCAN+rVV10", "starting_structure": "a calculated one from the Alexandria database"}, "ground_state": {"method": "r²SCAN+rVV10", "program": "dft", "energy_above_hull_meV_per_atom": 22, "magnetic_order": "antiferromagnetic"}, "notes_on_the_results": {"notes": ["With 2% less and more volume (steps of 0.02 in ln V), and the shape and atoms relaxed, in the same magnetic order, the pressure changes by +1.29 and −1.19 GPa, which is a bulk modulus of 62.1 GPa. Each 1% of volume changes a by 0.28% and c by 0.43%.", "The integral of the spin density's size, which is 0.29 μB per atom, changes by −1.97% when squeezed and by +1.88% when stretched, so d ln m/d ln V is 0.96.", "The remaining notes are on the crystal's structure and ground state.", "The crystal lies 22 meV per atom above another structure of this formula, a measured one (COD 1531888) in space group R-3m.", "Only some starts reach its moments, and DFT often gives such a metal moments that the real one lacks, so this one's may not be real."]}, "run_times": {"this_property": ["r²SCAN+rVV10 relaxation in a fixed cell, 5 runs (6 atoms, 784 k-points, spin-polarised): from 8 s (1 step) to 14 s (3 steps) on 16 vCPUs (AMD EPYC), summing to 58 s."]}}